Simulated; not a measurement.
{"title": "First ligand exchange, on hydroxylated α-Al₂O₃(0001), with 15.3 bridging OH per nm²: Ga(NMe₂)₃ monomer binds at O–H and loses NMe₂ as HNMe₂", "sort": "first ligand exchange", "process": "Steps of this sort occur in a precursor's half-cycle of atomic layer deposition. These molecules and this surface are one of many combinations that were calculated for comparison, and need not be a working process.", "equation": "O–H* + Ga(NMe₂)₃ → O–Ga(NMe₂)₂* + HNMe₂", "notation": "A star marks what is bound to the surface. NMe₂ is dimethylamido. Ga(NMe₂)₃ arrives as a monomer. Such compounds can form dimers or chains, and the energies leave out what it takes to part those.", "surface": "hydroxylated α-Al₂O₃(0001), with 15.3 bridging OH per nm²", "molecules": ["Ga(NMe₂)₃, tris(dimethylamido)gallium", "HNMe₂, dimethylamine"], "series": [{"series": "on several surfaces: Ga(NMe₂)₃ monomer binds at X–H and loses NMe₂ as HNMe₂", "what_changes": "the surface", "here": "hydroxylated α-Al₂O₃(0001), with 15.3 bridging OH per nm²"}, {"series": "on hydroxylated α-Al₂O₃(0001), with 15.3 bridging OH per nm²: M(NMe₂)₃ binds at O–H and loses NMe₂ as HNMe₂", "what_changes": "the central atom M", "here": "Ga (monomer)"}, {"series": "on hydroxylated α-Al₂O₃(0001), with 15.3 bridging OH per nm²: GaL₃ binds at O–H and loses L as HL", "what_changes": "the ligand L", "here": "NMe₂ (monomer)"}], "method": {"slab": "The slab was cut from the bulk crystal, with 4 Al–O₃–Al layers, of which the lowest is held. Each outer Al was replaced by three H. Its back is bare and relaxed. The cell has r²SCAN+rVV10's own lattice constants. For this record DFT relaxed all but the 35 held atoms of the slab's 154 (Al₄₉H₂₁O₈₄), in a periodic cell of 12.58 by 12.58 Å at 120° (1.37 nm²) that is 25 Å high. Any DFT that went into making the slab beforehand, as for its lattice constants, was done in our DFT code, another plane-wave PAW code.", "dft": "Plane-wave PAW DFT in VASP 6.6.1, with a cutoff of 500 eV, the Γ point alone, Gaussian smearing of 0.01 eV and a dipole correction. Each gas is one molecule in a box, at the same cutoff. The PAW datasets are VASP's Al, C_GW_new, Ga_d, H_GW, N_GW_new and O_GW_new, whose projectors are applied in real space on slabs. Structures were converged on r²SCAN+rVV10's own forces, to 0.03 eV/Å unless a doubt says otherwise, by our optimiser, in which a learned potential only chooses the next point. Each energy is then a single point from a fresh start, with its total moment held at a whole number. Where a closed shell on a slab had orbitals that polarise easily, or a narrow gap, a start with opposed moments was tried too, and a triplet if that won, if the gap was narrow or, in r²SCAN+rVV10, if one atom had filled and empty levels close together. A molecule with a small gap was tried at other total moments. Other methods began from r²SCAN+rVV10's moments, and on a slab kept an open shell's total. The lowest state is given, and that search can miss a lower one. The values in HSE06-D3(BJ), rev-vdW-DF2 and RPBE are such single points on r²SCAN+rVV10's structures, and not those methods' own minima or saddles. RPBE has no dispersion term, so can put a state that dispersion binds, as it does a large adsorbed molecule, far too high. Short launches in RPBE start each run, seed its spins, and print the charges of r²SCAN+rVV10's orbitals, which they then hold still. Their energies and forces, of which VASP can warn, aren't used.", "search": "Paths were searched with the potential PET-MAD (PET-MAD-S 1.6, learned from r²SCAN without spin), with D3(BJ) added. From 28 choices of reacting atoms it relaxed 200 poses with the bonds half made, tried to climb from 32 of them to saddles, and drove the bonds from 20 other starts, and found 25 paths, repeats included. The choices were of these sorts: at an OH bonded to two Al, with that group's own hydrogen; at an OH bonded to two Al, with the proton of a neighbour, an OH bonded to two Al; at an OH bonded to two Al, with that group's own hydrogen, from a start that also touches an OH bonded to two Al. A second learned potential made 167 further searches for saddles and relaxed 200 poses of the adsorbed gas. 8 of the lowest paths were then tried in DFT. The record gives one that runs downhill from the gas if there is one, and otherwise the lowest, preferring those without side reactions. Each saddle has a negative curvature in DFT, and was followed down on both sides. A lower path, or another reaction altogether, may exist. Any barrier between the gas and the path's start wasn't searched for in DFT.", "zero_point_terms": "They are harmonic, from the vibrations of 19 atoms at and around the reacting bonds, with all the others held. Each is for r²SCAN+rVV10's own states, and needn't suit a method whose value is between others. None is given for a value whose free molecule isn't wholly among those atoms. DFT's are from central differences of 0.03 Å, which soften the turning of an X–H, so that a free H₂'s or HF's reads up to about 200i cm⁻¹. "}, "known_errors": ["This sort of step missed our check against measurements. Against 4 measured apparent activation energies, of silanes with silica's OH and of water with Al–CH₃, with zero-point terms added, r²SCAN+rVV10 was off by 0.27 eV on average (31% of their mean size), and too low in 2. On the same structures the error was 0.26 eV (30%) in HSE06-D3(BJ), 0.28 eV (33%) in rev-vdW-DF2, 0.48 eV (56%) in RPBE. Of 5 differences over 0.3 eV between those cases, r²SCAN+rVV10 had the right sign in 3, and was off by 0.45 eV (55%) on average. One reference was measured in supercritical CO₂, and one is our slope through two measured rates. No barrier of a metal precursor, or on a nitride, was checked. As a rough test of energies, one molecule's ligand exchanges in r²SCAN+rVV10 released this share of a whole cycle's measured heat, which includes the film's condensation: 72% for Al₂O₃. These checks, and any counts of repeated searches, are from calculations in our DFT code, another code. On our DFT code's structures for 81 cases, VASP's barriers and energies differed from that code's by a mean 0.016 eV in r²SCAN+rVV10 (1.4% of their mean size), by 0.009 eV or less in HSE06-D3(BJ) and RPBE (under 1%), and by 0.031 eV in rev-vdW-DF2 (3%). In the 38 quickest of 64 cases that were repeated whole, r²SCAN+rVV10's values differed by a median 0.013 eV (1%). But three of those searches ended with another path or site, and had values up to fourfold, or 1.5 eV, apart.", "In 97 random steps of this kind, searched with one potential, a second search with twice the tries found a path more than 0.1 eV lower, or one with no barrier, in 16, where barriers averaged 0.9 eV. Three slower ones hadn't ended, and neither search can find a mechanism that wasn't among its routes.", "In our DFT code, a finer k-mesh moved barriers and reaction energies by under 0.01 eV on average (under 1%), and by 0.17 eV at most.", "Energies are electronic ones, extrapolated to no smearing, with no zero-point, thermal or entropy terms and no spin–orbit coupling. They hold for this slab and coverage, and the slab's size wasn't varied for this case."], "doubts": ["Some of these results are doubtful; see the notes after them."], "reacting_bonds": {"site_and_mechanism": "at an OH bonded to two Al, with the proton of a neighbour, an OH bonded to two Al", "bonds_to_form": ["H135–N166", "Ga155–O128"], "bonds_to_break": ["O114–H135"], "bonds_free_to_break_or_stay": ["Ga155–N166"]}, "outcome": "One saddle was found on the path. The path's largest rise is from the path's end to the products apart.", "values": [{"quantity": "barrier", "definition": "The energy of the saddle less that of the adsorbed complex. The path itself starts 0.06 eV above the latter, and no barrier between those two was calculated.", "eV": {"r²SCAN+rVV10": 0.56, "HSE06-D3(BJ)": 0.66, "rev-vdW-DF2": 0.6, "RPBE": 0.64}, "agreement": "The slab's 3 methods with dispersion span 0.10 eV, or 18% of r²SCAN+rVV10's value.", "zero_point_term_to_add_eV": {"r²SCAN+rVV10": 0.0}}, {"quantity": "saddle's energy from the gas", "definition": "The energy of the saddle less that of the reactants apart. It's negative where the saddle lies below the gas's level.", "eV": {"r²SCAN+rVV10": -1.16, "HSE06-D3(BJ)": -1.12, "rev-vdW-DF2": -0.95, "RPBE": 1.19}, "agreement": "The slab's 3 methods with dispersion agree on the sign, and span 0.21 eV, or 18% of r²SCAN+rVV10's value. RPBE, without dispersion, has the opposite sign to r²SCAN+rVV10."}, {"quantity": "reverse barrier, with further reactions", "definition": "The energy of the saddle less that of the path's end. It isn't that of the equation as written, since other bonds have changed too (in the path's end, H134–N157 formed).", "eV": {"r²SCAN+rVV10": 0.69, "HSE06-D3(BJ)": 0.64, "rev-vdW-DF2": 0.64, "RPBE": 0.53}}, {"quantity": "largest rise, with further reactions", "definition": "Each method's own largest rise from one state to a later one, between the reactants and the products, among the states that it calculated. In r²SCAN+rVV10 it's from the path's end to the products apart. It isn't that of the equation as written, since other bonds have changed too (in the surface after the step, H134–N157 formed; in the path's end, H134–N157 formed).", "eV": {"r²SCAN+rVV10": 0.77, "HSE06-D3(BJ)": 0.69, "rev-vdW-DF2": 0.64, "RPBE": 1.19}}, {"quantity": "adsorption energy", "definition": "The energy of the adsorbed complex less that of the reactants apart. It's negative where the gas binds, before it reacts. Only places near the reacting sites were searched.", "eV": {"r²SCAN+rVV10": -1.72, "HSE06-D3(BJ)": -1.78, "rev-vdW-DF2": -1.55, "RPBE": 0.55}, "agreement": "The slab's 3 methods with dispersion agree on the sign, and span 0.23 eV, or 13% of r²SCAN+rVV10's value. RPBE, without dispersion, has the opposite sign to r²SCAN+rVV10."}, {"quantity": "reaction energy, with further reactions", "definition": "The energy of the products apart less that of the reactants apart. It's negative where the step releases energy. The surface after was relaxed from this path's end, and may not be in its lowest form. It isn't that of the equation as written, since other bonds have changed too (in the surface after the step, H134–N157 formed).", "eV": {"r²SCAN+rVV10": -1.07, "HSE06-D3(BJ)": -1.09, "rev-vdW-DF2": -0.95, "RPBE": 0.18}, "agreement": "The slab's 3 methods with dispersion agree on the sign, and span 0.14 eV, or 13% of r²SCAN+rVV10's value. RPBE, without dispersion, has the opposite sign to r²SCAN+rVV10."}, {"quantity": "reaction energy to the lowest product found", "definition": "The same equation's energy, to the lowest product of a separate search over sites and conformers, which a learned potential proposed and DFT relaxed. No path to that product was calculated. This case's series take this value. Its route or site, before it relaxed: at an OH bonded to two Al, with that group's own hydrogen, from a start that also touches an OH bonded to two Al. In it O114 is bonded to Al110, Ga155 and Al100; O128 is bonded to H151, Al109, Ga155 and Al100; Ga155 is bonded to O114, N175, N166 and O128.", "eV": {"r²SCAN+rVV10": -1.41, "HSE06-D3(BJ)": -1.54, "rev-vdW-DF2": -1.29, "RPBE": -0.33}, "agreement": "The slab's 3 methods with dispersion agree on the sign, and span 0.25 eV, or 18% of r²SCAN+rVV10's value. RPBE, without dispersion, has the same sign as r²SCAN+rVV10."}, {"quantity": "reaction energy before anything leaves, with further reactions", "definition": "The energy of the path's end less that of the reactants apart. It isn't that of the equation as written, since other bonds have changed too (in the path's end, H134–N157 formed).", "eV": {"r²SCAN+rVV10": -1.84, "HSE06-D3(BJ)": -1.76, "rev-vdW-DF2": -1.59, "RPBE": 0.66}, "agreement": "The slab's 3 methods with dispersion agree on the sign, and span 0.25 eV, or 14% of r²SCAN+rVV10's value. RPBE, without dispersion, has the opposite sign to r²SCAN+rVV10."}, {"quantity": "desorption energy of what leaves, with further reactions", "definition": "The energy of the products apart less that of the path's end. It includes the surface's relaxation afterwards, and no barrier to it was searched for. It isn't that of the equation as written, since other bonds have changed too (in the surface after the step, H134–N157 formed; in the path's end, H134–N157 formed).", "eV": {"r²SCAN+rVV10": 0.77, "HSE06-D3(BJ)": 0.67, "rev-vdW-DF2": 0.64, "RPBE": -0.48}}], "notes": ["No rate is given, since the barrier or the vibrations that were calculated don't support one.", "HSE06-D3(BJ)'s exact exchange is on VASP's coarser grid (PRECFOCK = Fast). "], "states": {"about": "All of these are r²SCAN+rVV10's, unless a key names another method. An atom's number is its place in the cell, and a bonded neighbour is any atom within about 1.3 times the sum of the covalent radii, which at a saddle can be a mere contact. Energies count from the surface before the step, with any arriving gas far away. An imaginary wavenumber is from DFT's curvature along a direction that the optimiser's model gave, so its size is roughly a lower limit. Stiff vibrations are the harmonic ones above 1300 cm⁻¹, of the atoms around the reacting bonds alone. A slab's gap and edges are those of the whole thin slab at its k-points, surface states and underside included, so they aren't the material's own. Where a molecule has no bound empty level, its LUMO is a state of its box. The dipole is the whole cell's, and is positive where its positive end is on top. Bader's charges are from VASP's smooth valence density, in basins that critic2 found, and in tests lay up to 0.23 e from those of our DFT code (about 6% of Si's, and 10% of H's). ", "in_order": [{"state": "the surface before the step", "is": "a minimum", "lengths_Å": {"O114–H135": 0.96}, "stiff_vibrations_per_cm": [3583, 3807], "bonded_neighbours_Å": {"O114": "H135 0.96, Al110 1.83, Al100 1.94", "O128": "H151 0.97, Al109 1.82, Al100 1.92", "H135": "O114 0.96"}, "bader_charges_e": {"O114": -1.45, "O128": -1.53, "H135": 0.61}, "gap_eV": {"r²SCAN+rVV10": 4.96, "HSE06-D3(BJ)": 5.65}, "band_edges_from_the_vacuum_eV": {"r²SCAN+rVV10": {"highest_filled": -5.57, "lowest_empty": -0.61}, "HSE06-D3(BJ)": {"highest_filled": -6.32, "lowest_empty": -0.68}}, "dipole_e_Å": 0.85}, {"state": "the arriving gas", "is": "a molecule of GaC₆H₁₈N₃", "lengths_Å": {"Ga155–N166": 1.82}, "bonded_neighbours_Å": {"Ga155": "N157 1.82, N175 1.82, N166 1.82", "N166": "C167 1.44, C165 1.44, Ga155 1.82"}, "bader_charges_e": {"Ga155": 1.59, "N166": -1.33}, "homo_lumo_gap_eV": {"r²SCAN+rVV10": 4.27, "HSE06-D3(BJ)": 4.81}}, {"state": "the adsorbed complex", "is": "a minimum off the path, the lowest that was found with the gas whole, which may lie at another site", "energy_eV": -1.72, "lengths_Å": {"Ga155–N166": 1.92, "Ga155–O114": 2.02, "N175–H141": 1.68}, "bonded_neighbours_Å": {"O114": "H135 0.99, Al110 1.89, Al100 2.13, Ga155 2.02", "H141": "O121 1.01", "Ga155": "N166 1.92, N175 1.92, N157 1.95, O114 2.02", "N166": "C165 1.46, C167 1.46, Ga155 1.92", "N175": "C176 1.46, C174 1.46, Ga155 1.92"}, "bader_charges_e": {"O114": -1.45, "H141": 0.66, "Ga155": 1.71, "N166": -1.26, "N175": -1.26, "sum over the atoms from the gas": 0.07}, "gap_eV": {"r²SCAN+rVV10": 3.92, "HSE06-D3(BJ)": 4.52}, "dipole_e_Å": 0.74, "other_bonds_since_the_reactants": "O114–Ga155 formed"}, {"state": "the path's start", "is": "a minimum", "energy_eV": -1.66, "lengths_Å": {"H135–N166": 1.67, "Ga155–O128": 2.02, "O114–H135": 1.01, "Ga155–N166": 1.91}}, {"state": "the saddle", "is": "a saddle", "energy_eV": -1.16, "lengths_Å": {"H135–N166": 1.06, "Ga155–O128": 1.96, "O114–H135": 1.59, "Ga155–N166": 2.06}, "angles_deg": {"O114–H135–N166": 144, "Ga155–N166–H135": 88, "N166–Ga155–O128": 129}, "bonded_neighbours_Å": {"O114": "Al110 1.75, Al100 1.81", "O128": "H151 0.99, Al109 1.87, Al100 2.12, Ga155 1.96", "H135": "N166 1.06", "Ga155": "N175 1.89, N157 1.95, N166 2.06, O128 1.96", "N166": "H135 1.06, C165 1.46, C167 1.47, Ga155 2.06"}, "bader_charges_e": {"O114": -1.56, "O128": -1.47, "H135": 0.57, "Ga155": 1.78, "N166": -1.26}, "gap_eV": {"r²SCAN+rVV10": 3.36, "HSE06-D3(BJ)": 3.95}, "dipole_e_Å": 0.71}, {"state": "the path's end", "is": "a minimum", "energy_eV": -1.84, "lengths_Å": {"H135–N166": 1.03, "Ga155–O128": 2.06, "O114–H135": 2.45, "Ga155–N166": 2.16}, "bonded_neighbours_Å": {"O114": "Al110 1.80, Al100 1.89, Ga155 1.92", "O128": "H151 0.98, Al109 1.86, Al100 2.09, Ga155 2.06", "H135": "N166 1.03", "Ga155": "N175 1.91, N157 2.16, N166 2.16, O114 1.92, O128 2.06, O121 2.33", "N166": "H135 1.03, C165 1.47, C167 1.48, Ga155 2.16"}, "bader_charges_e": {"O114": -1.51, "O128": -1.49, "H135": 0.52, "Ga155": 1.84, "N166": -1.22}, "gap_eV": {"r²SCAN+rVV10": 3.32, "HSE06-D3(BJ)": 3.88}, "dipole_e_Å": 0.95, "other_bonds_since_the_reactants": "O114–Ga155, O121–Ga155 and H134–N157 formed, and O113–H134 parted"}, {"state": "the surface after the step", "is": "a minimum", "lengths_Å": {"Ga155–O128": 2.02}, "stiff_vibrations_per_cm": [3426], "bonded_neighbours_Å": {"O114": "Al110 1.79, Al100 1.87, Ga155 1.90", "O128": "H151 0.98, Al109 1.87, Al100 2.16, Ga155 2.02", "Ga155": "N175 1.85, N157 2.14, O114 1.90, O128 2.02, O121 2.03"}, "bader_charges_e": {"O114": -1.52, "O128": -1.49, "Ga155": 1.83}, "gap_eV": {"r²SCAN+rVV10": 3.82, "HSE06-D3(BJ)": 4.35}, "band_edges_from_the_vacuum_eV": {"r²SCAN+rVV10": {"highest_filled": -4.47, "lowest_empty": -0.65}, "HSE06-D3(BJ)": {"highest_filled": -5.09, "lowest_empty": -0.74}}, "dipole_e_Å": 0.79, "other_bonds_since_the_reactants": "O114–Ga155, O121–Ga155 and H134–N157 formed, and O113–H134 parted"}, {"state": "the leaving gas", "is": "a molecule of C₂H₇N", "lengths_Å": {"H135–N166": 1.01}, "bonded_neighbours_Å": {"H135": "N166 1.01", "N166": "H135 1.01, C165 1.45, C167 1.45"}, "bader_charges_e": {"H135": 0.4, "N166": -1.14}, "homo_lumo_gap_eV": {"r²SCAN+rVV10": 5.13, "HSE06-D3(BJ)": 5.61}}]}, "structures": {"about": "Positions in Å of the reacting groups and the atoms that hold them, with the vacuum along +z. The slab is periodic in its plane, so two bonded atoms may be printed a cell apart. The minima and saddles are r²SCAN+rVV10's.", "the path's start": "Al100 1.76 5.25 11.36; Al109 3.59 3.11 11.69; Al110 2.66 7.80 11.73; O114 1.54 6.66 12.53; O121 0.70 4.28 12.59; O128 3.30 4.64 12.76; H134 2.52 2.18 13.55; H135 1.65 6.41 13.50; H151 4.06 5.25 12.64; Ga155 3.07 4.54 14.77; C156 1.32 2.34 15.58; N157 2.64 2.70 15.06; C158 3.65 1.77 15.57; H159 1.24 2.48 16.67; H160 0.55 2.93 15.09; H161 1.10 1.28 15.37; H162 4.66 2.12 15.35; H163 3.53 0.78 15.11; H164 3.58 1.63 16.66; C165 0.43 5.65 15.50; N166 1.81 5.93 15.09; C167 2.33 7.06 15.84; H168 -0.16 6.57 15.42; H169 0.35 5.29 16.54; H170 -0.02 4.93 14.82; H171 2.38 6.88 16.93; H172 3.34 7.32 15.51; H173 1.70 7.94 15.68; C174 5.60 6.02 15.38; N175 4.79 4.83 15.53; C176 4.83 4.43 16.93; H177 5.54 6.45 14.38; H178 6.67 5.79 15.57; H179 5.34 6.81 16.12; H180 4.14 3.61 17.14; H181 4.57 5.27 17.61; H182 5.84 4.10 17.22", "the saddle": "Al100 1.77 5.28 11.36; Al109 3.59 3.11 11.69; Al110 2.62 7.75 11.78; O114 1.60 6.59 12.59; O121 0.70 4.25 12.62; O128 3.28 4.64 12.71; H134 2.39 2.29 13.56; H135 0.73 6.36 13.91; H151 4.02 5.29 12.64; Ga155 2.41 4.91 14.45; C156 0.99 2.50 15.51; N157 2.23 3.04 14.99; C158 3.36 2.50 15.73; H159 0.80 2.78 16.56; H160 0.14 2.82 14.91; H161 1.01 1.39 15.48; H162 4.28 3.03 15.46; H163 3.49 1.43 15.50; H164 3.24 2.60 16.82; C165 -0.44 5.54 15.49; N166 0.79 6.09 14.94; C167 1.18 7.33 15.62; H168 -1.22 6.31 15.53; H169 -0.27 5.15 16.50; H170 -0.80 4.74 14.85; H171 1.44 7.14 16.66; H172 2.03 7.78 15.10; H173 0.34 8.04 15.59; C174 4.93 6.35 15.42; N175 3.75 5.57 15.61; C176 3.42 5.45 17.01; H177 5.30 6.30 14.40; H178 5.75 5.99 16.07; H179 4.80 7.42 15.69; H180 2.47 4.92 17.16; H181 3.33 6.43 17.51; H182 4.20 4.88 17.56", "the path's end": "Al100 1.80 5.24 11.31; Al109 3.54 3.06 11.73; Al110 2.64 7.75 11.78; O114 1.63 6.55 12.66; O121 0.72 4.26 12.61; O128 3.27 4.65 12.67; H134 2.24 2.83 13.98; H135 -0.30 6.13 14.11; H151 4.06 5.23 12.60; Ga155 2.05 5.41 14.15; C156 1.06 2.73 15.61; N157 2.15 3.38 14.88; C158 3.42 3.14 15.58; H159 0.89 3.21 16.57; H160 0.15 2.78 15.00; H161 1.28 1.67 15.78; H162 4.22 3.69 15.07; H163 3.66 2.07 15.59; H164 3.38 3.51 16.61; C165 -0.71 5.51 15.96; N166 0.21 6.14 15.01; C167 0.39 7.57 15.35; H168 -1.62 6.11 16.07; H169 -0.25 5.41 16.94; H170 -1.00 4.52 15.59; H171 0.78 7.66 16.36; H172 1.10 8.02 14.65; H173 -0.57 8.09 15.30; C174 4.65 6.29 15.39; N175 3.22 6.16 15.46; C176 2.82 6.16 16.84; H177 5.03 6.12 14.38; H178 5.17 5.57 16.05; H179 5.00 7.29 15.71; H180 1.78 5.84 16.97; H181 2.91 7.16 17.31; H182 3.44 5.48 17.46"}, "notes_on_the_results": {"doubts": ["By the path's end, H134–N157 formed, and O113–H134 parted too. The equation doesn't show that, and the energies include it.", "Another proposed path, which might be lower, came to nothing in DFT. The path has a hump, at which no saddle was found."]}, "run_times": ["search for the step's paths with the learned potential PET-MAD and D3(BJ) (182 atoms): 6,804 s on 16 vCPUs (AMD EPYC).", "first guesses at the step's saddles with the learned potential PET-MAD and D3(BJ) (182 atoms): 1,057 s on 16 vCPUs (AMD EPYC).", "searches for saddles and their ends with a learned potential, and not DFT, 3 runs (182 atoms): 26 to 257 s each on one shared H100.", "turning groups about their bonds, with no energies: 5 s on 4 vCPUs (AMD EPYC).", "relaxations with a learned potential, and not DFT, 2 runs (172 to 182 atoms): 33 to 53 s each on one shared H100.", "checks of the proposed structures with the learned potential PET-MAD and D3(BJ), 2 runs (182 atoms): 65 to 431 s each on 8 vCPUs (AMD EPYC).", "r²SCAN+rVV10 relaxation in VASP, with the learned potential PET-MAD choosing the steps, 10 runs (154 to 182 atoms): 320 to 1,507 s each on 32 vCPUs (AMD EPYC, Intel Xeon).", "r²SCAN+rVV10 single point in VASP, after a rough start in RPBE, 13 runs (154 to 182 atoms): 307 to 2,961 s each on 32 vCPUs (AMD EPYC, Intel Xeon).", "r²SCAN+rVV10 relaxation of a molecule in VASP, with the learned potential PET-MAD choosing the steps, 3 runs (10 to 28 atoms): 128 to 3,617 s each on 8 vCPUs (AMD EPYC, Intel Xeon).", "r²SCAN+rVV10 single point of a molecule in VASP, after a rough start in RPBE, 3 runs (10 to 28 atoms): 145 to 427 s each on 8 vCPUs (AMD EPYC, Intel Xeon).", "r²SCAN+rVV10 search for saddles and their ends in VASP, with the learned potential PET-MAD choosing the steps (182 atoms): 70,659 s on 32 vCPUs (Intel Xeon).", "search for the lowest product with the learned potential PET-MAD and D3(BJ) (182 atoms): 767 s on 16 vCPUs (AMD EPYC).", "relaxations with the learned potential PET-MAD and D3(BJ) (172 atoms): 371 s on 16 vCPUs (AMD EPYC).", "rev-vdW-DF2 single point in VASP, after a rough start in RPBE, 6 runs (154 to 182 atoms): 310 to 731 s each on 16 vCPUs (AMD EPYC, Intel Xeon).", "RPBE single point in VASP, after a rough start in RPBE, 6 runs (154 to 182 atoms): 248 to 453 s each on 16 vCPUs (AMD EPYC, Intel Xeon).", "HSE06-D3(BJ) single point in VASP, after a rough start in RPBE, 6 runs (154 to 182 atoms): 581 to 1,300 s each on 32 vCPUs (AMD EPYC, Intel Xeon).", "rev-vdW-DF2 single point of a molecule in VASP, after a rough start in RPBE, 2 runs (10 to 28 atoms): 44 to 9,418 s each on 8 vCPUs (Intel Xeon).", "RPBE single point of a molecule in VASP, after a rough start in RPBE, 2 runs (10 to 28 atoms): 24 to 3,431 s each on 8 vCPUs (AMD EPYC, Intel Xeon).", "HSE06-D3(BJ) single point of a molecule in VASP, after a rough start in RPBE, 2 runs (10 to 28 atoms): 53 to 174 s each on 8 vCPUs (AMD EPYC).", "r²SCAN+rVV10 force constants by finite differences in VASP, 5 runs (154 to 182 atoms): 5,806 to 16,097 s each on 32 vCPUs (AMD EPYC, Intel Xeon).", "r²SCAN+rVV10 force constants by finite differences in VASP, 2 runs (10 to 28 atoms): 2,309 to 9,307 s each on 8 vCPUs (AMD EPYC)."]}